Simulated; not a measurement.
{"formula": "RbK2RuO4", "space_group": "I-4", "property": "altermagnetism and spin splitting", "method": {"name": "r²SCAN", "program": "dft", "known_error": "Its classing of a given order agreed with a second analysis for all 137 antiferromagnets in our tests, so it is as sure as the calculated order and structure."}, "notes": ["In the calculated order, spins are opposed in half of the Ru–Ru pairs at 6.09 Å and in all at 6.18 Å. The real crystal's pattern can be another.", "The remaining notes are on the crystal's structure and ground state.", "r²SCAN can choose the wrong magnetic order, or give one to a crystal that really has none."], "caution": "The crystal's structure or ground state is in some doubt; see the notes after the results.", "structure": {"cell": {"a": 6.184, "c": 8.49}, "sites": [["Rb", "2a", 0, 0, 0], ["K", "2b", 0, 0, 0.5], ["K", "2c", 0, 0.5, 0.25], ["Ru", "2d", 0, 0.5, 0.75], ["O", "8g", 0.1825, 0.2965, 0.6695]], "relaxed_in": "r²SCAN", "starting_structure": "a calculated one from the Alexandria database"}, "values": {"is_altermagnet": false, "largest_spin_moment_within_a_sphere_μB": 0.48}, "ground_state": {"method": "r²SCAN", "program": "dft", "energy_above_hull_meV_per_atom": 79, "magnetic_order": "antiferromagnetic"}, "notes_on_the_results": {"notes": ["It isn't an altermagnet, since a translation takes one spin's atoms to the other's, which makes the two spins' bands the same at every k-point. None of the orders that were searched is one.", "The remaining notes are on the crystal's structure and ground state.", "Without a U, the gap in r²SCAN of a compound with moments on an open d shell can be several times too narrow.", "The ground state leaves out spin–orbit coupling, which is strong on Ru, and can change or remove the moments, and with them the order and any gap."]}}